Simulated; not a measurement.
{"formula": "MgNiAl4", "space_group": "Pmma", "property": "orbital make-up of the electronic states", "method": {"name": "r²SCAN, with Löwdin's projections of the states", "program": "our DFT code", "known_error": "In our tests on 61 crystals, our DFT code and VASP agreed within 0.05 eV on a centre and 1 point on a share nine times in ten, but another choice of orbitals often changes a share by 10 to 60% of itself, and typically moves a centre by 0.1 eV, or by 0.3 for an early metal's d and 0.7 for a metal's p."}, "notes": ["Our DFT code projects the states on free atoms' orbitals, made orthogonal by Löwdin's method, and our own script averages over energy, so counts and shares are approximate.", "A shell's centre is the mean energy of the middle 80% of its filled states, over all its element's atoms, and its marks are the means around their 10% and 90% points. Its count includes its share of the bonds, so a formally empty shell has one too.", "Energies are from the Fermi level, and states are counted down to −12 eV, or −17 for Al 3p. A shell may have gaps between its marks, so its centre is a mean and needn't be a level. Weight in a distant band can pull a mark far out, and the centre too.", "Densities of states are of both spins, and are converged to about 5%, except beside narrow peaks and in dips. Those at the Fermi level are averaged over about 0.1 eV, so beside a steep edge they take in its tail."], "caution": "Some of these results are doubtful; see the notes after them.", "values": {"filled_shells": {"Ni 3d": {"electrons_per_atom": 8.9, "centre_eV": -2.96, "lower_mark_eV": -4.2, "upper_mark_eV": -1.8}, "Al 3p": {"electrons_per_atom": 2.4, "centre_eV": -4.04, "lower_mark_eV": -8.2, "upper_mark_eV": -1.1}}, "states_at_the_fermi_level_per_eV_per_atom": 0.28, "mean_states_per_eV_per_atom_in_ranges_from_the_fermi_level": {"−1.5 to 0 eV": 0.3, "−0.3 to 0 eV": 0.23, "0 to 0.3 eV": 0.32, "0 to 1.5 eV": 0.37}, "shares_at_the_fermi_level_percent": {"Al 3p": 46, "Ni 3d": 13, "the rest": 41}, "states_at_the_fermi_level_per_eV_per_atom_of_its_element": {"Ni 3d": 0.22, "Al 3p": 0.19}}, "structure": {"cell": {"a": 7.68, "b": 3.865, "c": 6.524}, "sites": [["Mg", "2e", 0.25, 0, 0.4042], ["Ni", "2e", 0.25, 0, 0.7997], ["Al", "2a", 0, 0, 0], ["Al", "2f", 0.25, 0.5, 0.0588], ["Al", "4j", 0.0637, 0.5, 0.6945]], "relaxed_in": "r²SCAN", "starting_structure": "a calculated one from the Alexandria database"}, "ground_state": {"method": "r²SCAN", "program": "our DFT code", "energy_above_hull_meV_per_atom": 0, "magnetic_order": "none"}, "notes_on_the_results": {"notes": ["Within 1.5 eV of the Fermi level the density of states, per eV and atom and averaged over about 0.1 eV, is highest (0.45) at the lower end of that range. Within 1.5 eV of the Fermi level it is lowest (0.21) at −0.45 eV.", "The rest of the states lies in shells that aren't named, such as most elements' outer s, or in no orbital, as between the atoms. At the Fermi level it is so large that the named shells are a poor description. Most metals' empty p shells aren't projected on, so their neighbours' counts and shares take in part of that weight."]}, "run_times": {"this_property": ["Our DFT code, r²SCAN single point with density of states (12 atoms, 270 k-points, 1,530-point k-mesh for the density of states): 20 s on 16 vCPUs (AMD EPYC)."]}}